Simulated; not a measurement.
{"formula": "RbBePuSe3", "space_group": "P2_1/m", "property": "refractive index and optical absorption", "method": {"name": "r²SCAN+rVV10 by independent particles, moved to HSE06's gap, without excitons, local fields, phonons or spin–orbit coupling", "program": "dft", "known_error": "We have no test on magnets, and in our tests on 54 other crystals with direct gaps over 1.2 eV, it missed the refractive index measured below the gap by 3% on average."}, "notes": ["Spin–orbit coupling, which is left out, splits a partly filled f shell, and may change the gap and this spectrum markedly.", "The onsets share the error of HSE06's gap. We have no test on such magnets, and in our tests on four magnetic dioxides of actinides HSE06 missed the measured gap by 0.3 eV on average.", "Coordinates of k are in the reciprocal axes of the conventional cell.", "The remaining notes are on the crystal's structure and ground state.", "A partly filled 5f shell has several states in r²SCAN, and a calculation can end in one that is up to 0.1 eV per atom above the lowest, with another gap and another ranking of the magnetic orders.", "r²SCAN puts the filled 5f levels of plutonium too high and the empty ones too low, so the real gap may be much wider than r²SCAN's.", "r²SCAN+rVV10 can choose the wrong magnetic order, or give one to a crystal that really has none."], "caution": "Some of these results are doubtful; see the notes after them.", "structure": {"cell": {"a": 9.542, "b": 4.061, "c": 9.451, "beta": 107.25}, "sites": [["Rb", "2e", 0.1985, 0.25, 0.2351], ["Be", "2e", 0.0737, 0.25, 0.6068], ["Pu", "2e", 0.6687, 0.25, 0.1512], ["Se", "2e", 0.1119, 0.25, 0.8463], ["Se", "2e", 0.5402, 0.25, 0.8324], ["Se", "2e", 0.8361, 0.25, 0.4729]], "relaxed_in": "r²SCAN+rVV10", "starting_structure": "a calculated one from the Alexandria database"}, "values": {"refractive_index_at_long_wavelengths": 2.2, "electronic_permittivity": 4.84, "refractive_index_at_589_nm": 2.47, "refractive_index_at_589_nm_by_polarisation": {"at 29° from c": 2.13, "at 47° from a": 2.53, "along b": 2.72}, "birefringence_at_long_wavelengths": 0.253, "birefringence_at_589_nm": 0.587, "abbe_number": null, "onset_of_direct_absorption_at_1_per_μm_eV": 2.12, "onset_above_band_gap_eV": 0.01, "onset_of_direct_absorption_at_10_per_μm_eV": 2.31, "direct_absorption_at_589_nm_per_μm": 0, "efficiency_of_an_ideal_solar_cell_0.5_μm_thick_by_direct_absorption_percent": 19.0}, "ground_state": {"method": "r²SCAN+rVV10", "program": "dft", "energy_above_hull_meV_per_atom": 62, "magnetic_order": "ferromagnetic", "kind_of_order_is_decided_in_this_method": false}, "notes_on_the_results": {"notes": ["Every transition is moved up by 1.35 eV, which makes the least direct gap 2.11 eV, as in HSE06. That is also its band gap.", "The transition across r²SCAN+rVV10's least direct gap, at a point near k = (0.01, 0.45, 0.49), is forbidden or nearly so: its Kane energy 2|p|²/m is under 0.01 eV. The first transition at that point whose mean Kane energy is 1 eV or more lies 1.63 eV higher.", "Some polarisation reaches 1 per μm at 2.11 eV, and at 2.79 eV all of them do, a spread of 0.68 eV. The first polarisation lies at 51° from a and the last at 23° from c, 79° apart. In between, the strongest absorption falls back to 1.7 per μm, at 2.24 eV.", "Up to 9 eV, the mean ε₂, smoothed by 0.1 eV, has peaks of 1.5 at 2.4 eV and 2.6 at 4.1 eV.", "The mean index doesn't rise from 656 nm to 486, where it is 2.35 and 2.31, so it has no Abbe number.", "Sunlight (AM1.5G) offers 12.3 mA/cm² above the band gap of 2.11 eV, of which a film 500 nm thick on a mirror, with no reflection at its front, absorbs 11.4. With only the radiative loss of a perfect absorber with that gap, a film's efficiency would be 19.0%. That is as uncertain as the absorption near the edge.", "The shift exceeds the gap that it corrects, so the strength of the absorption near the edge is uncertain. Where that absorption is strong, the index is uncertain too, even at long wavelengths. In a magnet one shift for all transitions is crude, and those within an ion's own shell, which colour many such crystals, are missing. With Pu, spin–orbit coupling could lower the edge by anything from almost nothing to about 1.2 eV, and no value from this spectrum is corrected for that. If p, d or f levels of Pu form a band edge, spin–orbit coupling mixes them, which can brighten a weak or forbidden transition, though not one that parity forbids, and can shrink the spread between polarisations. r²SCAN+rVV10 misplaces the f levels of Pu, so the transitions from or to them are unreliable.", "The remaining notes are on the crystal's structure and ground state.", "The ground state's moments on plutonium are the spins alone, without the orbital moments that spin–orbit coupling brings. The real moments on plutonium, and their order, may be quite different, or they may vanish.", "The magnetic order is undecided, since the lowest states are too close to rank with confidence."]}, "run_times": {"this_property": ["HSE06 single point with band energies, 2 runs (12 atoms, 30 k-points, bands at 8 k-points, spin-polarised): 14 to 18 min each on 16 vCPUs (Intel Xeon).", "PBEsol+U single point, 2 runs (12 atoms, 12 k-points, spin-polarised): 20 to 46 s each on 4 vCPUs (Intel Xeon).", "PBEsol+U search for the lowest filling of the orbitals (12 atoms, 12 k-points, spin-polarised, light settings): 2.1 min on 4 vCPUs (Intel Xeon).", "r²SCAN+rVV10 single point with independent-particle optics, 2 runs (12 atoms, 120 k-points, spin-polarised): 4.4 min (1 k-point for the optics, 44 empty bands) and 20 min (86 empty bands, k·p interpolation between the k-points) on 16 vCPUs (Intel Xeon).", "Together these used 15 vCPU-hours."]}}